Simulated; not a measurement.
{"formula": "TaNb2Au", "space_group": "Cmmm", "property": "electric field gradients and quadrupole couplings", "method": {"name": "r²SCAN", "program": "dft", "known_error": "These runs use's own PAW data, which differ from the ground state's."}, "notes": ["The gradients are for atoms at rest. Vzz is the tensor's principal value of largest size. A coupling is the size of eQVzz/h, for the isotope's tabulated quadrupole moment Q (Stone, IAEA, INDC(NDS)-0833, 2021).", "Spin–orbit coupling is left out, which can move the gradients at and beside Ta and Au. In our tests it moved some heavy elements' by next to nothing, and Bi's in Bi₂Se₃ by over half."], "caution": "Some of these results are doubtful; see the notes after them.", "values": {"sites": {"Ta": {"Vzz_1e21_V_per_m2": 2.06, "asymmetry": 0.16, "isotope": "181Ta", "quadrupole_coupling_size_MHz": 158, "highest_NQR_line_MHz": 33.7}, "Nb": {"Vzz_1e21_V_per_m2": 5.1, "asymmetry": 0.15, "isotope": "93Nb", "quadrupole_coupling_size_MHz": 39.5, "highest_NQR_line_MHz": 6.57}, "Au": {"Vzz_1e21_V_per_m2": -17.4, "asymmetry": 0.69, "Vzz_axis": "along c", "isotope": "197Au", "quadrupole_coupling_size_MHz": 230, "highest_NQR_line_MHz": 124}}}, "structure": {"cell": {"a": 3.479, "b": 4.396, "c": 9.268}, "sites": [["Ta", "2a", 0, 0, 0], ["Nb", "4l", 0, 0.5, 0.2509], ["Au", "2d", 0, 0, 0.5]], "relaxed_in": "r²SCAN", "starting_structure": "a calculated one, made by putting other elements into a structure from the Materials Project or the Crystallography Open Database and relaxing it with the learned potential PET-OMat"}, "ground_state": {"method": "r²SCAN", "program": "dft", "energy_above_hull_meV_per_atom": 17, "magnetic_order": "none"}, "notes_on_the_results": {"notes": ["By Löwdin's projections in the DFT code, Au's d orbitals hold 9.58 electrons, and dxy + dx²−y² − (dxz + dyz)/2 − dz² is +0.04, with z along the axis of Vzz. These counts move charge from anions to cations, so they compare only between sites with like neighbours, and to about 0.03 electron. A positive imbalance makes Vzz more positive, but uneven p orbitals, which aren't counted, often outweigh it.", "The gradient at Au is less sure than the known error says. Those of linear gold(I) were 11 to 38% too small, and those of square-planar gold(III) up to 1.9 mm/s off, most of all where the measured one is near zero.", "At Ta and Nb, a coarser mesh of k-points may change the gradient by up to a quarter, or by 0.04 × 10²¹ V/m² where it is small."]}, "run_times": {"this_property": ["r²SCAN single point with electric field gradients (4 atoms, 13,872 k-points): 5.2 min on 4 vCPUs (Intel Xeon).", "r²SCAN single point with electric field gradients on a coarser k-mesh as a check (4 atoms, 5,760 k-points): 2.0 min on 4 vCPUs (Intel Xeon).", "r²SCAN single point (4 atoms, 2,888 k-points): 28 s on 4 vCPUs (AMD EPYC).", "Together these used 30 vCPU-minutes."]}}